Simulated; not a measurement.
{"formula": "LaRuGa", "space_group": "Pnma", "property": "optical response and colour of a metal", "method": {"name": "r²SCAN", "program": "dft", "known_error": "In our tests on 21 metals, its reflectance near 633 nm missed the measured one by 4 percentage points in the median, but by 19 to 28 in copper, TiN and AuAl₂, and in an earlier test by 38 in VN."}, "notes": ["The spectrum is that of independent particles, without local fields or spin–orbit coupling. The free electrons' damping isn't calculated, but taken as 0.1 eV. The transitions between bands are smeared by 0.1 eV, and their lifetimes, which would smooth peaks and dips, are left out.", "A reflectance is a flat surface's at normal incidence, and the colour is that of its mirror reflection in daylight. They and ε are means over polarisations. The film is free-standing and has that mean ε, and the sunlight is AM1.5G. The sphere is far smaller than the wavelength, and a value for a range is a mean over photon energy.", "r²SCAN misplaces the f levels of La, so the transitions from or to them are unreliable.", "The lowest plasmon is taken as the first energy at which ε₁ rises through zero with an ε₂ under 2, or under 5 if that zero is sharp. The strongest peak of energy loss can lie far higher. Over 8 eV ε₁ often grazes zero, so the plasmon can be many eV wide, and another zero could have counted. Its energy hasn't been tested against measurement."], "caution": "The crystal's structure or ground state is in some doubt; see the notes after the results.", "values": {"unscreened_plasma_energy_of_free_electrons_eV": 3.1, "least_unscreened_plasma_energy_over_polarisations_eV": 2.91, "polarisation_of_plasmon_and_onset": "along c", "lowest_plasmon_eV": 13.2, "interband_onset_eV": null, "reflectance_percent": {"450 nm": 52, "550 nm": 50, "633 nm": 52, "650 nm": 53}, "permittivity_at_633_nm": {"ε1": 3.9, "ε2": 20}, "interband_ε2": {"0.5 eV": 48, "0.75 eV": 38, "1 eV": 30, "1.25 eV": 25, "1.5 eV": 22, "2 eV": 20, "3 eV": 16, "5 eV": 9.3}, "colour_CIELAB": {"L*": 77, "a*": 1, "b*": -1, "C*": 1}, "sunlight_absorbed_by_an_opaque_piece_percent": 45, "daylight_through_a_10_nm_film_percent": 22, "width_of_hyperbolic_range_eV": 0.0, "absorption_of_a_small_sphere_in_water_um2_per_um3": {"400 to 700 nm": 13, "700 to 1350 nm": 4.9}, "mean_interband_ε2_from_800_to_2500_nm": 31}, "structure": {"cell": {"a": 7.492, "b": 4.761, "c": 6.935}, "sites": [["La", "4c", 0.039, 0.25, 0.1885], ["Ru", "4c", 0.3491, 0.25, 0.951], ["Ga", "4c", 0.1849, 0.25, 0.6179]], "relaxed_in": "r²SCAN", "starting_structure": "a calculated one from the Alexandria database"}, "ground_state": {"method": "r²SCAN", "program": "dft", "energy_above_hull_meV_per_atom": 44, "magnetic_order": "none"}, "notes_on_the_results": {"notes": ["The free electrons' plasma energy is 3.10 eV (2.9 along a, 3.0 along b and 3.4 along c). The plasmon is given for light polarised along c, where the crystal conducts best. That polarisation's ε₁ first rises through zero at 2.04 eV, but with an ε₂ of 17 that is too damped to count as a plasmon. The lowest zero that is sharp, or has little loss, is the plasmon at 13.20 eV.", "For light polarised along c, the ε₂ of the transitions between bands is already over 1 at 0.3 eV, the lowest energy that is looked at, so no onset is given. A clear window, in which it stays under 1 just above the plasmon, is looked for only where the plasmon lies under 5 eV.", "At 633 nm, by axis, ε is 2.0 + 21i along a, 11 + 22i along b and −1.7 + 18i along c. Depending on the polarisation, it reflects 53% along a, 51% along b and 54% along c, a contrast of 3 points.", "The absorption of a small sphere of it in water has no strong, clear peak between 0.5 and 5 eV, but rises to 58 μm² per μm³ by 5 eV. The sphere's plasmon needs ε₁ near −3.5 and a small ε₂.", "From 0.80 eV to 2.03 eV, ε₁ is negative for one polarisation and positive for another, and that is the widest of several such stretches. But to count as hyperbolic it has to be larger in size than ε₂ in both, and no such range is 0.05 eV wide. Within that stretch it comes nearest at 0.96 eV, where ε is 6.6 + 34i along a, 5.1 + 20i along b and −10 + 39i along c.", "The remaining notes are on the crystal's structure and ground state.", "The crystal lies 44 meV per atom above another structure of this formula, one built by analogy with a form of LaScGa, in space group P4/nmm."]}, "run_times": {"this_property": ["r²SCAN single point with independent-particle optics (12 atoms, 250 k-points, 221 bands, k·p interpolation between the k-points): 4.4 min on 4 vCPUs (Intel Xeon)."]}}